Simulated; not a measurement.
{"formula": "MnAl", "space_group": "P4/mmm", "property": "dilute substitutional solute", "of": {"solute": "Ga"}, "method": {"name": "r²SCAN supercell, relaxed in a fixed cell and corrected for its strain", "program": "dft", "known_error": "In pure non-magnetic metals, plain r²SCAN missed 22 measured heats of solution by 0.13 eV on average and up to 0.5, 32 changes of volume by 0.6 Å³ and up to 3.8, with transition metals' the worst, and 18 bindings with a vacancy by 0.07 eV and up to 0.2, and all three heats at saturation were 0.3 to 0.7 eV too high; no compound was checked; no magnet was checked in this functional."}, "notes": ["One atom of Ga took the place of one of Al or Mn in an antiferromagnetic supercell of 64 atoms that repeats every 10.6 Å, and the atoms were relaxed in the fixed cell. Each of two unlike sites was calculated.", "No site between the atoms was calculated. Each relaxation kept its starting symmetry, so a lower form with less would have been missed. Zero-point motion and the entropy of vibrations are left out.", "The remaining notes are on the crystal's structure and ground state.", "r²SCAN can give a metal moments that are too large, or that the real one lacks, and can choose the wrong order.", "r²SCAN's large moments on Mn made several metals' volumes over 5% too large in our tests."], "structure": {"cell": {"a": 2.786, "c": 3.578}, "sites": [["Mn", "1a", 0, 0, 0], ["Al", "1d", 0.5, 0.5, 0.5]], "relaxed_in": "r²SCAN", "starting_structure": "a calculated one from the Materials Project"}, "values": {"replaces": "Al", "heat_of_solution_from_its_element_eV": -0.43, "chemical_potential_of_the_replaced_atom_for_that_heat_from_its_element_eV": -0.6, "heat_of_solution_at_saturation_eV": 0.01, "change_of_volume_Å3_per_solute_atom": 0.3}, "ground_state": {"method": "r²SCAN", "program": "dft", "energy_above_hull_meV_per_atom": 0, "magnetic_order": "antiferromagnetic"}, "notes_on_the_results": {"notes": ["Its heat of solution on Al is −0.43 eV, counted from α-Ga (space group Cmce), so dissolving it gives off heat. That is for the growth of the host that favours the solute most, with a chemical potential, counted from the element at 0 K, of −0.60 eV for Al, in equilibrium with solid Mn₃Al from our own calculations. It would be 0.18 eV on Mn, in the growth that favours each. So those differences aren't site preferences. In a growth in which the host is poorest in Al, the Ga prefers the site of Al to that of Mn by 1.05 eV. In a growth in which the host is poorest in Mn, the Ga prefers the site of Al to that of Mn by 0.17 eV. At saturation the heat on Al is 0.01 eV, with chemical potentials, counted from the elements at 0 K, of −0.07 eV for Ga and −0.23 eV for Al, in equilibrium with solid Mn₄GaAl₃ from Alexandria. That heat depends on how stable solid Mn₄GaAl₃ really is, for which only a predicted structure was used. With little or no cost even then, it may dissolve far beyond the dilute limit, or form a compound that isn't listed.", "Relaxing moves the nearest atoms: 8 Mn by under 0.01 Å on average; 4 Al by 0.01 Å outwards on average. By the cell's stress and the host's bulk modulus, each atom of Ga would swell the crystal by 0.3 Å³, or 2% of a mean atom's volume. The Ga has next to no moment."]}, "run_times": {"this_property": ["Choice of a supercell: 2 s on 16 vCPUs (Intel Xeon).", "r²SCAN single point, 3 runs (4 atoms, 3,072 k-points, spin-polarised): 11 to 13 s each on 4 vCPUs, summing to 36 s.", "r²SCAN single point, 2 runs (64 atoms, 192 k-points, spin-polarised): 1.7 to 2.7 min each on 16 vCPUs (AMD EPYC).", "r²SCAN relaxation in a fixed cell, 4 runs (64 atoms, 16 k-points, spin-polarised, 4 steps): 33 to 47 s each on 16 vCPUs (AMD EPYC), summing to 2.7 min.", "Together these used 2.0 vCPU-hours.", "Its runs, timed or not, include those on the perfect crystal, but not any shared ones behind its elements' energies and its competing phases."]}}